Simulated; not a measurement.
{"formula": "CaPd(CO3)2", "space_group": "R-3", "property": "phonon spectrum", "method": {"name": "harmonic phonons by finite displacements in r²SCAN", "program": "The DFT code for the forces and phonopy 4.13 for the interpolation, with our own scripts for the force constants and sums", "known_error": "In our tests of r²SCAN on magnetic insulators, mostly with a U, the highest optical frequency at Γ, without any longitudinal shift, was typically 1% from the measured one and at worst 35% (17 crystals), and the entropy, which lacks the spins' part, up to 22% too low (4)."}, "notes": ["The force constants are from frozen waves at 4 distinct wavevectors, on a superlattice that is at least 9 Å across.", "The LO–TO splitting is from Born charges and ε∞ found by perturbation theory with PBEsol+U, on the crystal as relaxed in PBEsol+U, with a U of 3.5 eV on Pd, so the longitudinal modes and the highest frequency are less sure than the rest.", "The optical frequencies at Γ are without the shift of the longitudinal modes.", "On a superlattice under 10 Å across the displacements may be off by 5% or more, since it has few of the long waves on which they rest.", "The sums over the modes are given whether or not the crystal survives to each temperature, and leave out anharmonicity, thermal expansion and the spins' part.", "An instability between the calculated wavevectors could be missed, as could a weak one to a uniform strain.", "The Debye temperature is that of a Debye spectrum with the same mean frequency, and can lie far from the usual one, which rests on the sound waves.", "The dispersion's lines are in the reciprocal axes of the conventional cell, and run from Γ up to the wave that doubles the primitive cell. A point with * is interpolated, which is least sure for the lowest branches, and can make a real mode imaginary. At ζ = 0 the longitudinal modes have their shift for that direction. On a superlattice under 10 Å across, a low mode with * can be off by half or more, as one was in our test of HfVGe.", "Wavevectors q are in the reciprocal axes of the conventional cell.", "The remaining notes are on the crystal's structure and ground state.", "r²SCAN can choose the wrong magnetic order, or give one to a crystal that really has none."], "caution": "The crystal's structure or ground state is in some doubt; see the notes after the results.", "values": {"has_imaginary_modes": false, "highest_frequency_cm-1": 1520, "optical_frequencies_at_gamma_cm-1": [135, 135, 136, 177, 177, 198, 198, 205, 233, 297, 297, 313, 313, 334, 359, 706, 706, 713, 713, 841, 844, 1088, 1090, 1387, 1387, 1428, 1428], "highest_longitudinal_frequency_at_gamma_cm-1": 1520, "frequencies_at_zone_boundary_cm-1": {"q = (0, 1/2, 1)": [73, 104, 116, 123, 149, 159, 173, 184, 188, 200, 233, 251, 287, 309, 321, 324, 324, 335, 699, 707, 710, 712, 842, 844, 1087, 1090, 1412, 1420, 1430, 1513], "q = (0, 0, 3/2)": [84, 84, 116, 116, 120, 168, 179, 179, 191, 193, 193, 219, 303, 303, 308, 308, 359, 405, 706, 706, 713, 713, 847, 849, 1088, 1091, 1402, 1402, 1412, 1412], "q = (1/2, 0, 1/2)": [87, 101, 116, 132, 156, 162, 168, 178, 189, 198, 214, 229, 298, 311, 315, 320, 330, 344, 700, 707, 708, 715, 842, 844, 1087, 1090, 1413, 1428, 1451, 1500]}, "dispersion_cm-1": {"(ζ, 0, 0)": {"ζ = 0": [0, 0, 0, 135, 136, 152, 177, 177, 198, 204, 205, 233, 297, 297, 313, 334, 359, 366, 706, 706, 713, 715, 841, 844, 1088, 1090, 1387, 1428, 1428, 1520], "ζ = 3/4*": [64, 77, 108, 141, 145, 161, 176, 178, 191, 199, 209, 235, 298, 303, 322, 325, 337, 357, 705, 708, 710, 711, 843, 845, 1087, 1088, 1412, 1416, 1443, 1465], "ζ = 3/2": [73, 104, 116, 123, 149, 159, 173, 184, 188, 200, 233, 251, 287, 309, 321, 324, 324, 335, 699, 707, 710, 712, 842, 844, 1087, 1090, 1412, 1420, 1430, 1513]}, "(ζ, ζ, 0)": {"ζ = 0": [0, 0, 0, 135, 136, 152, 177, 177, 198, 204, 205, 233, 297, 297, 313, 334, 359, 366, 706, 706, 713, 715, 841, 844, 1088, 1090, 1387, 1428, 1428, 1520], "ζ = 1/3*": [95, 110, 119, 131, 142, 163, 170, 179, 191, 208, 221, 231, 293, 302, 310, 322, 335, 340, 702, 705, 709, 711, 843, 843, 1089, 1089, 1413, 1426, 1464, 1487], "ζ = 1/2": [73, 104, 116, 123, 149, 159, 173, 184, 188, 200, 233, 251, 287, 309, 321, 324, 324, 335, 699, 707, 710, 712, 842, 844, 1087, 1090, 1412, 1420, 1430, 1513]}, "(0, 0, ζ)": {"ζ = 0": [0, 0, 0, 135, 135, 165, 177, 177, 198, 198, 205, 239, 297, 297, 313, 313, 359, 405, 706, 706, 713, 713, 844, 850, 1088, 1090, 1387, 1387, 1428, 1428], "ζ = 3/4*": [49, 49, 76, 136, 136, 169, 169, 169, 199, 200, 200, 230, 299, 299, 311, 311, 359, 405, 706, 706, 713, 713, 846, 850, 1088, 1091, 1392, 1392, 1422, 1422], "ζ = 3/2": [84, 84, 116, 116, 120, 168, 179, 179, 191, 193, 193, 219, 303, 303, 308, 308, 359, 405, 706, 706, 713, 713, 847, 849, 1088, 1091, 1402, 1402, 1412, 1412]}}, "density_of_states": {"bin_width_cm-1": 100, "percent_of_modes": [6, 25, 12, 17, 0, 0, 0, 13, 7, 0, 7, 0, 0, 0, 12, 1]}, "mean_frequency_cm-1": 543, "mean_frequency_by_element_cm-1": {"Ca": 216, "Pd": 153, "C": 996, "O": 511}, "debye_temperature_of_the_mean_frequency_K": 1042, "widest_gap_cm-1": 295, "branch_groups": [{"branches": 12, "range_cm-1": [0, 251], "kinetic_energy_percent": {"O": 53, "Pd": 23, "Ca": 18}}, {"branches": 6, "range_cm-1": [287, 405], "kinetic_energy_percent": {"O": 74, "Ca": 13}}, {"branches": 4, "range_cm-1": [699, 715], "kinetic_energy_percent": {"O": 92}}, {"branches": 2, "range_cm-1": [841, 850], "kinetic_energy_percent": {"C": 77, "O": 23}}, {"branches": 2, "range_cm-1": [1086, 1092], "kinetic_energy_percent": {"O": 100}}, {"branches": 4, "range_cm-1": [1387, 1520], "kinetic_energy_percent": {"C": 73, "O": 27}}], "zero_point_energy_meV_per_atom": 101.0, "vibrational_free_energy_meV_per_atom": {"50 K": 101, "100 K": 99, "200 K": 91, "298 K": 76, "600 K": 0, "1000 K": -151}, "vibrational_entropy_J_per_K_mol_atoms": {"50 K": 1.1, "100 K": 4.6, "200 K": 11.8, "298 K": 17.5, "600 K": 30.3, "1000 K": 41.6}, "isochoric_heat_capacity_J_per_K_mol_atoms": {"50 K": 2.8, "100 K": 7.6, "200 K": 12.9, "298 K": 15.8, "600 K": 20.7, "1000 K": 23.1}, "isochoric_specific_heat_at_298_K_J_per_g_K": 0.593, "mean_on_site_force_constant_N_per_m": {"Ca": 130, "Pd": 187, "C": 868, "O": 390}, "rms_displacement_along_one_axis_at_298_K_Å": {"Ca": 0.089, "Pd": 0.079, "C": 0.086, "O": 0.105}, "rms_displacement_along_one_axis_at_0_K_Å": {"Ca": 0.049, "Pd": 0.036, "C": 0.052, "O": 0.062}, "rms_displacement_by_axis_at_298_K_Å": {"Ca": {"c": 0.088, "perpendicular to c": 0.089}, "Pd": {"c": 0.086, "perpendicular to c": 0.075}, "C": {"c": 0.092, "perpendicular to c": 0.082}, "O": {"c": 0.122, "perpendicular to c": 0.095}}}, "structure": {"cell": {"a": 4.931, "c": 16.272}, "sites": [["Ca", "3a", 0, 0, 0], ["Pd", "3b", 0, 0, 0.5], ["C", "6c", 0, 0, 0.245], ["O", "18f", 0.0064, 0.2638, 0.2461]], "relaxed_in": "r²SCAN", "starting_structure": "a calculated one from the Alexandria database"}, "ground_state": {"method": "r²SCAN", "program": "dft", "energy_above_hull_meV_per_atom": 45, "magnetic_order": "antiferromagnetic", "kind_of_order_is_decided_in_this_method": false}, "notes_on_the_results": {"notes": ["The zone's boundary is listed only where a wave doubles the cell. The softest mode there has 56% of its kinetic energy on Pd, 23% on O and 18% on Ca.", "The forces are those of its calculated antiferromagnetic order at 0 K.", "The remaining notes are on the crystal's structure and ground state.", "The magnetic order is undecided, since the lowest states are too close to rank with confidence.", "The gap depends on the order: in r²SCAN and on the same k-points, another state, with a net moment of 2.0 μB per formula unit, has a gap that is 0.11 eV narrower.", "Without a U, the gap in r²SCAN of a compound with moments on an open d shell can be several times too narrow."]}, "run_times": {"this_property": ["r²SCAN single point, 52 runs (spin-polarised): from 9 s (20 atoms, 100 k-points) to 66 s (40 atoms, 50 k-points) on 16 vCPUs, summing to 20 min.", "PBEsol+U single point (20 atoms, 49 k-points, spin-polarised): 10 s on 4 vCPUs (AMD EPYC).", "PBEsol+U single point (20 atoms, 242 k-points, spin-polarised): 11 s on 16 vCPUs (AMD EPYC).", "PBEsol+U relaxation (20 atoms, 49 k-points, spin-polarised, 6 steps): 9 s on 16 vCPUs (AMD EPYC).", "PBEsol+U single point with band energies, 2 runs (20 atoms, 242 k-points, spin-polarised): 16 s (bands at 38 k-points) and 19 s (bands at 70 k-points) on 16 vCPUs (AMD EPYC).", "PBEsol+U DFPT permittivity and Born charges with their ground state (20 atoms, 98 k-points, further k-points of its own for the field's response, spin-polarised): 25 s on 16 vCPUs (AMD EPYC).", "phonopy, phonon spectrum and thermal properties from given force constants (10 atoms): 6 s on 4 vCPUs (AMD EPYC).", "phonopy, phonon density of states from given force constants (10 atoms): 3 s on 4 vCPUs (AMD EPYC).", "phonopy, phonon dispersion from given force constants (10 atoms): 2 s on 4 vCPUs (AMD EPYC).", "Together these used 5.8 vCPU-hours."]}}